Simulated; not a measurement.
{"formula": "BaYON", "space_group": "Pca2_1", "property": "effective masses", "method": {"name": "r²SCAN without spin–orbit coupling or phonons, as the bare bands' conductivity masses, averaged over each edge's carriers at 300 K", "program": "The DFT code and BoltzTraP2 26.3.1", "known_error": "In our tests against HSE06 with spin–orbit coupling, r²SCAN's mean masses were 8% off for the electrons of 12 semiconductors and 13% off for the holes of nine, which were mostly too light."}, "notes": ["A carrier's mass is the harmonic mean over directions.", "The distance to the next band is the least at one k-point, among the states within 0.1 eV of the edge.", "Values are capped at 50 mₑ. A heavier mass is only rough, and the interpolation's noise can make it far too light.", "Coordinates of k are in the reciprocal axes of the conventional cell.", "The remaining notes are on the crystal's structure and ground state.", "The gap in r²SCAN is typically 20 to 30% too narrow, by our tests."], "values": {"electron_mass_mₑ": 0.44, "electron_masses_by_direction_mₑ": {"along a": 0.37, "along c": 0.45, "along b": 0.52}, "electron_density_of_states_mass_mₑ": 0.42, "effective_density_of_conduction_states_at_300_K_per_cm3": 6.9e+18, "conduction_bottom_at": "Γ", "distance_to_the_next_conduction_band_eV": 0.2, "hole_mass_mₑ": 1.8, "hole_masses_by_direction_mₑ": {"along c": 0.77, "along a": 2.5, "along b": "over 50"}, "hole_density_of_states_mass_mₑ": 4.3, "effective_density_of_valence_states_at_300_K_per_cm3": 2.2e+20, "valence_top_at": "near k = (0.4, 0, 0)", "distance_to_the_next_valence_band_eV": 0.0}, "structure": {"cell": {"a": 7.164, "b": 8.492, "c": 5.519}, "sites": [["Ba", "4a", 0.0803, 0.1399, 0], ["Y", "4a", 0.0901, 0.6084, 0.0159], ["O", "4a", 0.0495, 0.1566, 0.4837], ["N", "4a", 0.0997, 0.5979, 0.4283]], "relaxed_in": "r²SCAN", "starting_structure": "a calculated one from the Open Quantum Materials Database"}, "ground_state": {"method": "r²SCAN", "program": "dft", "energy_above_hull_meV_per_atom": 137, "magnetic_order": "none"}, "notes_on_the_results": {"notes": ["Holes, whose edge lies at a point near k = (0.4, 0, 0): 0.77 mₑ along c, 2.55 along a and 59 along b, with a harmonic mean of 1.76. Their density-of-states mass, with all bands and valleys, is 4.31 mₑ. At the edge's own wavevector, the next band lies 0.09 eV lower. Among the states within 0.1 eV of the edge, that vertical distance falls to zero."]}, "run_times": {"this_property": ["r²SCAN single point with band energies, 6 runs (16 atoms, 36 k-points): from 10 s (bands at 39 k-points) to 30 s (bands at 320 k-points) on 16 vCPUs (AMD EPYC), summing to 2.3 min.", "r²SCAN single point with band energies (16 atoms, 36 k-points, bands at 1 k-point): 17 s on 4 vCPUs (AMD EPYC).", "BoltzTraP2, band interpolation and Boltzmann transport (16 atoms, 9 bands, 497 irreducible k-points): 15 s on 4 vCPUs (AMD EPYC).", "Together these used 39 vCPU-minutes."]}}